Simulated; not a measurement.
{"formula": "IrAs3", "space_group": "Im-3", "property": "surface energy and band edges", "of": {"face": "(1 1 0)", "terminations": ["2 As, with Ir2As2 at 0.92 Å beneath it as cut", "As, with 2 As at 0.35 Å beneath it as cut"]}, "method": {"name": "r²SCAN on a slab, with HSE06 for the band edges that are marked so", "program": "dft", "known_error": "In our tests on ten faces, ionisation energies were on average 0.4 eV off in HSE06 and 0.8 in r²SCAN, and up to 1.1 and 1.7 too low (MgO), and seven faces' affinities 0.3 and 0.4 eV off on average, and up to 0.9 and 1.2; the surface energy is untested."}, "notes": ["The band edges are the crystal's own, and leave out the face's states in the gap, which either side may hold.", "The slab's two sides differ, so its energy and stress are their means, and any pair of numbers is in the order of the terminations.", "The slab is bare and stoichiometric. A learned potential (PET-OMat) chose its cut and starting positions, from which r²SCAN relaxed it, with its middle held. A reconstruction may have been missed.", "The values leave out spin–orbit coupling."], "caution": "The crystal's structure or ground state is in some doubt; see the notes after the results.", "values": {"mean_surface_energy_J_per_m2": 1.42, "ionisation_energy_eV": [4.58, 4.47], "electron_affinity_eV": [4.19, 4.08], "ionisation_energy_hse06_eV": [4.71, 4.61], "electron_affinity_hse06_eV": [3.95, 3.86], "empty_surface_states_below_conduction_bottom_eV": 0.85, "mean_tensile_surface_stress_averaged_over_directions_N_per_m": -0.2, "outer_atoms_move_out_from_slab_middle_A": [{"As": -0.03}, {"As": -0.19}]}, "structure": {"cell": {"a": 8.514}, "sites": [["Ir", "8c", 0.25, 0.25, 0.25], ["As", "24g", 0, 0.1451, 0.3479]], "relaxed_in": "r²SCAN", "starting_structure": "a measured one from the Crystallography Open Database", "slab": {"atoms": 48, "thickness_A": 18.1, "surface_cell": {"a": 7.37, "b": 7.37, "gamma": 109.5}}}, "ground_state": {"method": "r²SCAN", "program": "dft", "energy_above_hull_meV_per_atom": 0, "magnetic_order": "none"}, "notes_on_the_results": {"notes": ["The whole of the slab's own gap lies at least 0.5 eV under the crystal's gap. In a thick crystal, charge would pass between the face and the inside and bend the bands, so the ionisation energy and the affinity may be too low by about as much.", "The band edges in HSE06 rest on its gap for the crystal, of 0.76 eV. In our tests on eight semiconductors of Ru or Ir, HSE06's gaps were 0.3 eV wider than measured on average, and r²SCAN's were the nearer in six.", "The cut breaks 7.8 Ir–As (2.45 Å) and 3.9 As–As (2.47 to 2.59 Å) bonds per nm², for the two new faces together.", "Another cut of this face gives 1.49 J/m², as the mean of its two sides.", "The remaining notes are on the crystal's structure and ground state.", "In r²SCAN, a gap as narrow as this crystal's is often half the real one, or less."]}, "run_times": {"this_property": ["The learned potential PET-OMat, first guess at the structure, which DFT may not use (16 atoms): 9 s on 4 vCPUs (AMD EPYC).", "The learned potential PET-OMat, screening and relaxations of candidate slabs, 4 runs: from 79 s (at most 128 atoms, 1 face) to 4.0 min (at most 128 atoms, 7 faces) on 16 vCPUs, summing to 8.8 min.", "r²SCAN single point, 27 runs: from 11 s (32 atoms, 48 k-points) to 6.5 min (96 atoms, 28 k-points, cell with vacuum) on 16 vCPUs (AMD EPYC), summing to 64 min.", "r²SCAN single point, 4 runs: from 11 s (16 atoms, 128 k-points) to 43 s (32 atoms, 9 k-points, cell with vacuum) on 4 vCPUs (AMD EPYC), summing to 2.0 min.", "r²SCAN relaxation in a fixed cell, 14 runs (cell with vacuum): from 26 s (32 atoms, 9 k-points, 6 steps) to 9.0 min (96 atoms, 15 k-points, 7 steps) on 16 vCPUs (AMD EPYC), summing to 44 min.", "HSE06 single point (16 atoms, 4×4×4 k-mesh): 33 s on 16 vCPUs (AMD EPYC).", "r²SCAN single point with band energies (16 atoms, 4×4×4 k-mesh, bands at 1 k-point): 8 s on 4 vCPUs (AMD EPYC).", "r²SCAN single point with band energies (48 atoms, 16 k-points, bands at 13 k-points, cell with vacuum): 70 s on 16 vCPUs (AMD EPYC).", "HSE06 single point, 5 runs (cell with vacuum): from 2.0 min (32 atoms, 9 k-points) to 15 min (64 atoms, 9 k-points) on 16 vCPUs (AMD EPYC), summing to 47 min.", "Together these used 44 vCPU-hours.", "These runs were for 6 cuts of its faces together."]}}